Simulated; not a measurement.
{"molecule": "Zr(MeCp)2(OMe)", "what": "The cross section and rate for the ionisation of methoxobis(methylcyclopentadienyl)zirconium by electrons, with its polarisability, in the gas", "formula": "C13H17OZr", "ligands": {"MeCp": "methylcyclopentadienyl", "OMe": "methoxo"}, "about": "Each species is calculated as one molecule in vacuum, in its lowest form found. Molecules are chosen to fill series, and some have never been made.", "series": ["The ions of Zr(MeCp)ₙ(OMe), in the gas"], "method": {"structure": "The lowest form found of the neutral, a doublet, from starts that the learned potential OrbMol-v2 proposed. It was relaxed in ωB97X-D3(BJ), in PySCF.", "cross_section": "The binary-encounter-Bethe (BEB) model of Kim and Rudd (Phys. Rev. A 50, 3954), a formula with no fitted constant, on the binding and kinetic energies of Hartree–Fock orbitals from PySCF 2.15.1. Those are in def2-TZVP. The level with the largest share (99%) of the orbital that ωB97X-D3(BJ)'s ion lacks is moved to ωB97M-V's vertical ionisation energy, as is any that lies above that, and the others keep Hartree–Fock's energies, which are often too deep. The rates depend strongly on those levels, so they're rougher than the peak. It's the total over all the ions that a collision gives, but leaves out excitation followed by autoionisation. Orbitals of like energies are listed together. Atoms beyond Ne have that basis uncontracted, and SBKJC core potentials, after Huo and Kim (Chem. Phys. Lett. 319, 576). Ionisation from those cores is left out.", "on_G₀W₀'s_levels": "The same sum, on ωB97X-D3(BJ)'s orbitals in that basis, with their binding energies from PySCF's G₀W₀ (density-fitted, by analytic continuation), and with no level moved. Each estimates a band of the photoelectron spectrum, without spin–orbit coupling, though beyond about 20 eV a real band often breaks up into satellites. Levels that DFT puts deeper than 40 eV only keep DFT's energies, and are marked so. A level's make-up is Löwdin's, in the free atoms' orbitals. Each spin has levels of its own, which only roughly stand for the ion's multiplets.", "dipole_and_polarisability": "ωB97M-V without its VV10 term, in PySCF, with all electrons in x2c-TZVPPall and diffuse functions. The polarisability is the electronic part alone, from the dipole in small static fields."}, "checks_against_measurements": ["On 1 measured peak cross section of a transition metal's compound, BEB on Hartree–Fock's levels is off by 0.30 Å² (2.0%), but that is too few to judge. BEB on G₀W₀'s levels is off by 9.7%.", "The rates, and the cross sections away from the peak, aren't checked.", "On 23 measured first photoelectron bands of transition metals' compounds (mostly closed shells), G₀W₀ is off by a mean of 0.25 eV (2.6%) and at most 0.7 eV, which passes the limit of 5% that was set beforehand. Their deeper levels aren't checked.", "On 16 measured polarisabilities (of hydrides, halides, three metallocenes and OsO4), ωB97M-V is off by a mean of 0.31 Å³ (3.6%), which passes the limit of 6% that was set beforehand, as do its trends. It had no case like this one, so this counts as unchecked."], "vertical_ionisation_energy_eV": {"ωB97M-V": 5.48, "PBE0-D3(BJ)": 5.47, "r²SCAN-D4": 5.51, "B2GP-PLYP-D3(BJ)": 5.4}, "Hartree–Fock_orbitals_[binding_eV,kinetic_eV,electrons]": [[6.7, 32.6, 1, "moved to the ionisation energy"], [8.2, 34.4, 2], [8.8, 29.4, 2], [9.1, 30.1, 2], [9.4, 29.2, 2], [11.2, 50.0, 2], [11.5, 48.3, 2], [13.4, 28.6, 2], [13.5, 35.4, 4], [14.0, 38.6, 4], [14.1, 28.0, 2], [14.7, 35.1, 6], [14.9, 34.3, 2], [15.6, 28.4, 4], [15.9, 32.8, 5], [16.0, 34.6, 3], [16.4, 33.7, 2], [18.4, 30.8, 4], [19.6, 32.9, 4], [20.2, 34.9, 4], [23.9, 43.4, 2], [24.5, 39.2, 4], [26.1, 41.0, 4], [27.6, 37.9, 4], [31.7, 39.3, 4], [34.4, 68.7, 2], [38.7, 41.4, 1], [40.1, 40.4, 2], [40.8, 40.2, 3], [67.2, 27.5, 2], [305.6, 435.9, 26], [557.7, 794.4, 2]], "BEB_cross_section_Å²": {"8 eV": 0.676, "10 eV": 2.0, "12 eV": 3.9, "15 eV": 7.06, "20 eV": 14.2, "30 eV": 25.0, "50 eV": 34.0, "70 eV": 36.0, "100 eV": 35.0, "200 eV": 27.8, "500 eV": 16.3, "1000 eV": 9.88}, "its_peak": {"eV": 74, "Å²": 36.0}, "BEB_rate_coefficient_for_Maxwellian_electrons_m³_per_s": {"kT = 2 eV": {"value": 2.6e-15, "with_the_methods'_highest_and_lowest_ionisation_energies": [2.6e-15, 2.7e-15]}, "kT = 3 eV": {"value": 1.3e-14, "with_the_methods'_highest_and_lowest_ionisation_energies": [1.3e-14, 1.3e-14]}, "kT = 5 eV": {"value": 6e-14, "with_the_methods'_highest_and_lowest_ionisation_energies": [6e-14, 6.1e-14]}, "kT = 10 eV": {"value": 2.7e-13, "with_the_methods'_highest_and_lowest_ionisation_energies": [2.7e-13, 2.7e-13]}}, "on_G₀W₀'s_levels": {"G₀W₀_levels_[binding_eV,kinetic_eV,electrons,make-up]": [[5.5, 32.1, 1, "77% Zr 4d"], [7.9, 39.6, 2, "74% C 2p"], [8.5, 31.5, 2, "90% C 2p"], [8.8, 32.1, 2, "79% C 2p"], [9.0, 31.0, 2, "84% C 2p"], [9.9, 51.9, 2, "66% O 2p"], [10.1, 47.5, 2, "52% O 2p, 22% C 2p"], [12.2, 30.5, 2, "84% C 2p"], [12.3, 36.3, 4, "72% C 2p, 26% H 1s"], [12.6, 38.8, 4, "87% C 2p"], [13.1, 33.1, 4, "74% C 2p, 20% H 1s"], [13.4, 35.3, 6, "71% C 2p, 24% H 1s"], [14.4, 30.0, 6, "61% C 2p, 29% H 1s"], [14.4, 42.5, 2, "41% C 2p, 32% O 2p"], [14.8, 31.2, 6, "57% C 2p, 20% H 1s"], [16.5, 32.6, 4, "62% C 2p, 21% H 1s"], [17.5, 32.4, 4, "53% C 2p, 25% H 1s"], [17.9, 35.5, 4, "52% C 2p, 23% C 2s"], [21.2, 40.2, 4, "46% C 2s, 29% C 2p"], [21.2, 45.3, 2, "35% C 2s, 32% H 1s"], [22.2, 41.7, 4, "54% C 2s, 30% C 2p"], [23.7, 38.6, 4, "56% C 2s, 23% C 2p"], [26.6, 39.8, 4, "63% C 2s, 22% C 2p"], [29.1, 69.7, 2, "59% O 2s"], [34.7, 40.1, 2, "95% Zr 4p"], [35.5, 40.2, 4, "93% Zr 4p"], [59.4, 27.7, 2, "95% Zr 4s", "DFT's"], [279.6, 435.4, 26, "99% C 1s", "DFT's"], [521.8, 793.8, 2, "100% O 1s", "DFT's"]], "BEB_cross_section_Å²": {"8 eV": 0.708, "10 eV": 2.28, "12 eV": 4.5, "15 eV": 8.98, "20 eV": 17.8, "30 eV": 30.1, "50 eV": 39.7, "70 eV": 41.5, "100 eV": 40.0, "200 eV": 31.4, "500 eV": 18.3, "1000 eV": 11.0}, "its_peak": {"eV": 70, "Å²": 41.5}, "BEB_rate_coefficient_for_Maxwellian_electrons_m³_per_s": {"kT = 2 eV": 3.1e-15, "kT = 3 eV": 1.5e-14, "kT = 5 eV": 7.4e-14, "kT = 10 eV": 3.2e-13}, "agreement": "Its first level, at 5.46 eV, is within 1% of ωB97M-V's vertical ionisation energy. Its peak is 15% above that on Hartree–Fock's levels, and its rate at kT = 3 eV is 20% above theirs."}, "in_ωB97M-V": {"dipole_moment_D": 0.76, "mean_polarisability_Å³": 27.6}, "atoms_in_ωB97X-D3(BJ)_Å": "Zr 0.000 0.000 0.000; C 2.303 0.927 -0.513; C 2.341 0.555 0.852; C 2.591 1.462 2.024; C 2.157 -0.855 0.912; C 2.024 -1.345 -0.414; C 2.095 -0.240 -1.304; H 2.409 1.943 -0.896; H 2.098 1.084 2.932; H 2.223 2.482 1.835; H 3.671 1.535 2.236; H 2.148 -1.453 1.824; H 1.843 -2.382 -0.695; H 2.055 -0.280 -2.392; C -0.922 1.790 1.450; C -2.056 1.030 1.043; C -2.940 0.210 1.941; C -2.187 1.180 -0.356; C -1.151 2.034 -0.829; C -0.385 2.428 0.299; H -0.570 1.904 2.476; H -2.362 -0.250 2.757; H -3.437 -0.595 1.382; H -3.722 0.839 2.397; H -2.937 0.684 -0.974; H -1.008 2.367 -1.857; H 0.471 3.103 0.284; C -2.079 -2.535 -0.350; O -1.004 -1.670 -0.193; H -1.851 -3.321 -1.095; H -2.325 -3.038 0.604; H -2.986 -2.001 -0.695", "run_times": ["ωB97X-D3(BJ) relaxations of a neutral species, with its vibrations, and its single points in four functionals and with spin–orbit coupling, and its ions at that structure, its Hartree–Fock orbitals and its dipole in small fields, in PySCF (32 atoms): 4,508 s on 16 vCPUs (AMD EPYC).", "ωB97X-D3(BJ) single points of a neutral and its cation, with the neutral's Hartree–Fock orbitals and G0W0 levels, in PySCF (32 atoms): 1,521 s on 32 vCPUs (Intel Xeon)."]}